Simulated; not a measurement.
{"formula": "TaC", "space_group": "Fm-3m", "property": "the elastic constants, and the bulk, shear and Young's moduli", "method": {"name": "small strains, starting from the crystal as relaxed in AM05", "program": "VASP 6.6.1", "run_in": "AM05", "as_run": ["VASP strained the relaxed crystal, in AM05."], "in_general": "The cell is strained slightly along each independent direction, its atoms are relaxed, and the elastic constants are read from the stresses, in the ground state's own method and magnetic order. The moduli are Hill's means for a dense polycrystal at 0 K. They say how a perfect crystal gives at first, and nothing of when it yields or breaks. Our DFT code, VASP or ABINIT gives the forces and stresses, and our own scripts fit the constants to them. Outside our DFT code they also relax the atoms, and they correct VASP's stress for its cutoff."}, "notes": ["VASP strained the relaxed crystal, in AM05."], "values": {"bulk_modulus_in_GPa": 349, "shear_modulus_in_GPa": 234, "Young's_modulus_in_GPa": 574}, "structure": {"cell": {"a": 4.433}, "sites": [["Ta", "4a", 0, 0, 0], ["C", "4b", 0.5, 0.5, 0.5]], "relaxed_in": "AM05", "starting_structure": "a measured one from the Crystallography Open Database"}, "notes_on_the_results": {"notes": ["Elastic constants in GPa (atoms relaxed under strains of about 2%): C₁₁ = 793, C₁₂ = 127, C₄₄ = 184.", "A polycrystal, by Hill's mean: bulk modulus 349 GPa, shear modulus 234 GPa, Young's modulus 574 GPa, Poisson's ratio 0.23."]}, "run_times": {"this_calculation": ["The learned potential PET-OMat, finite-difference Hessian to precondition DFT's relaxation, 2 runs (2 atoms): 1 s each on 4 vCPUs (AMD EPYC).", "VASP, AM05 relaxation in a fixed cell for the elastic constants, 2 runs (2 atoms, 26×26×26 k-mesh, 1 step): 77 s to 1.9 min each on 16 vCPUs.", "Together these used 51 vCPU-minutes."]}}